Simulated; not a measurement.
{"formula": "SiO2", "space_group": "P3_221", "property": "point defect", "of": {"defect": "N on O's site"}, "method": {"name": "r²SCAN supercell at one k-point, searched from several starting structures in PBEsol, corrected for its size, and set against HSE06's band edges, with the energies of the states that are stable or nearly so from a larger supercell of 162 atoms", "program": "VASP 6.6.1, with our DFT code for the band edges and the permittivity, and pydefect 0.10.1 for the correction", "known_error": "Twenty-four acceptors' levels were 0.26 eV from measured ones on average, and mostly too deep; formation energies were 0.5 eV off for Schottky and Frenkel pairs, nearly all in halides, and a like calculation of neutral oxygen vacancies was 0.8 eV off; those tests had no larger supercell, with which 21 acceptors' error fell from 0.22 to 0.16 eV."}, "notes": ["Charges from +1 to −1 were calculated, in a supercell of 72 atoms whose images lie 9.8 Å apart. There, at one mean-value k-point, away from Γ, VASP relaxed 13 defect structures with PBEsol, and then, with r²SCAN, the best at each charge that the defect held. A relaxation stops, often at its first step in the second functional, once it is predicted to gain under 4 meV more in the first or 8 meV in the second, and that gain is counted. One that runs out of steps may have up to 50 meV left. The size correction (after Kumagai and Oba) uses a static permittivity of 4.4 to 4.6 by axis.", "Each charge's spin was chosen in PBEsol, at a k-point that splits degenerate levels, so a higher one may be the true one. Only the nearest neighbours are listed, so longer bonds may be left out. HSE06 often makes so wide a gap too narrow, by a few tenths of an eV or, in the widest, by over 2 eV, so levels may lie further from one edge or both than is given, and one just inside the true gap may be missed. The edges' error also passes into the formation energies of charged states, and of those with a shallow or localised carrier.", "The remaining notes are on the crystal's structure and ground state.", "The gap in r²SCAN is typically 20 to 30% too narrow, by our tests."], "structure": {"cell": {"a": 4.923, "c": 5.418}, "sites": [["Si", "3a", 0.4693, 0, "2/3"], ["O", "6c", 0.1448, 0.7315, 0.5483]], "relaxed_in": "r²SCAN", "starting_structure": "a measured one from the Crystallography Open Database"}, "values": {"host_band_gap_eV": 7.78, "stable_charges": [1, 0, -1], "transition_levels": [{"charges": "+1/0", "above_valence_band_eV": 1.38, "below_conduction_band_eV": 6.4}, {"charges": "0/-1", "above_valence_band_eV": 3.79, "below_conduction_band_eV": 3.99}], "formation_energy_with_fermi_level_at_valence_band_top_eV": {"+1": 1.14, "0": 2.52, "-1": 6.31}, "formation_energy_with_fermi_level_in_mid_gap_eV": 2.42, "growth_for_these_energies": {"favours_the_defect": "most", "chemical_potentials_from_elements_at_0_K_eV": {"N": -1.03, "O": -3.68}, "in_equilibrium_with": ["N₂ gas at 1000 K and 1 bar", "solid Si₂ON₂ from the Materials Project"]}, "unpaired_electrons": {"+1": 2, "0": 1, "-1": 0}, "capture_of_a_carrier": {"charge_before": 0, "captures": "electron", "zero_phonon_line_eV": 3.99, "relaxation_energy_eV": 1.24, "mean_phonon_energy_meV": 102, "huang_rhys_factor": 12.2, "classical_barrier_to_nonradiative_capture_eV": 1.52, "emission_peak_if_radiative_eV": 2.75, "emission_width_at_300_K_eV": 0.85}}, "ground_state": {"method": "r²SCAN", "program": "our DFT code", "energy_above_hull_meV_per_atom": 0, "magnetic_order": "none"}, "notes_on_the_results": {"notes": ["Aligned by the mean electrostatic potential, HSE06's valence-band top lies 0.88 eV below r²SCAN's, and its conduction-band bottom 0.30 eV above r²SCAN's, whose gap is 6.60 eV with the supercell's settings. Unless it is said below, a deep level stays put while those edges move, so its depth changes by that edge's shift.", "With r²SCAN, VASP also relaxed the states that are stable or nearly so in a larger supercell, of 162 atoms whose images lie 13.8 Å apart, and corrected them likewise. That changed their energies by +0.02 eV at +1, −0.01 eV at 0 and −0.01 eV at −1. The results include those changes, while the structures, the relaxation that follows a capture and any other state's energy are the first cell's. Counting from the valence-band top, the first cell alone gave (+1/0) at 1.41 eV; (0/−1) at 3.79 eV.", "At a charge of −1, it has 2 Si at 1.62 Å, where O had 2 Si at 1.61 Å. At a charge of 0, with one unpaired electron and 80% of the atoms' spin on one N, it has 2 Si at 1.70 Å, where O had 2 Si at 1.61 Å. At a charge of +1, with two unpaired electrons and 76% of the atoms' spin on one N, it has 2 Si at 1.78 Å, where O had 2 Si at 1.61 Å.", "At a charge of 0 the defect can capture an electron from the conduction-band bottom, which frees 3.99 eV. The atoms then move, by 1.9 amu^½ Å in mass-weighted distance, and give 1.24 eV to phonons, so the emission peaks at 2.75 eV. Of that relaxation, 0.41 eV is the correction for the cell's size, mostly for the ions' polarisation beyond it. The motion and its forces are only those within the cell. By the forces that set off that motion, the phonons' mean energy is 102 meV, and so the Huang–Rhys factor is 12. That makes the band 0.84 eV wide at half its height in the cold, and 0.85 eV at 300 K. The two states' parabolas cross 1.5 eV up, which is the classical barrier to capture without light. Any error in HSE06's gap passes into these energies. Stiff modes rule the phonons' mean energy, so the Huang–Rhys factor is a lower bound. In our tests in GaN, this method's emission peaks were 0.15 to 0.9 eV too low.", "N₂ and O₂ are taken as no richer than at 1000 K and 1 bar, and all else is at 0 K. With the Fermi level less than 1.47 eV below the conduction-band bottom its energy is below zero, so it would form until it had pushed the Fermi level back."]}, "run_times": {"this_property": ["Our DFT code, r²SCAN single point (9 atoms, 5×5×5 k-mesh): 3 s on 4 vCPUs (AMD EPYC).", "Our DFT code, HSE06 single point with band energies (9 atoms, 4×4×4 k-mesh, bands at 3 k-points): 11 s on 16 vCPUs (AMD EPYC).", "Our DFT code, r²SCAN single point with band energies (9 atoms, 180 k-points, bands at 4 k-points): 4 s on 4 vCPUs (AMD EPYC).", "Our DFT code, r²SCAN DFPT Γ-point phonons, permittivity and Born charges with their ground state (9 atoms, 5×5×5 k-mesh, 5×5×5 k-mesh for the density and further k-points of its own for the field's response): 11 s on 16 vCPUs (AMD EPYC).", "pydefect, finite-size charge corrections, 16 runs: 2 to 3 s each on 4 vCPUs (AMD EPYC), summing to 37 s.", "Its runs, timed or not, include those on the perfect crystal, and any on an element, but not those behind its hull of competing phases."]}}